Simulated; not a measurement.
{"layers_of": "HCOO", "formula": "CHO2", "series": "Only the coverage changes.", "face": "Ru(10-15)", "about": "Part of a network of reactions for the thermal atomic layer deposition of Ru on itself. The slab was cut from the crystal at rev-vdW-DF2's lattice (a = 2.711, c = 4.276 Å), and is 7.2 Å thick, with its lowest 50% of atoms held. It has narrow (0001) terraces, between steps of both close-packed sorts. In rev-vdW-DF2's tests of this slab with Cl, CO and an adatom, a finer k-mesh than the energies' moved an energy of adsorption by up to 0.01 eV (0.6%), a wider cell (where the site was the same) by 0.01 eV (0.6%), and more held layers by 0.13 eV (7.0%), where the percentages are of those energies' mean size.", "method": "Plane-wave PAW DFT in our DFT code. rev-vdW-DF2 made the structures and vibrations, from starts that learned potentials proposed, and r²SCAN+rVV10, optB88-vdW and RPBE are single points on those structures. optB88-vdW is close kin to rev-vdW-DF2, so their agreement shows little. RPBE has no dispersion, so it binds large fragments too weakly, to the slab and to each other. A star marks what is adsorbed. Energies are electronic, with no zero-point energy unless they say so. PET-MAD ran with D3 dispersion. The slab is Ru80, with its lowest 40 atoms held, in a cell of 1.35 nm² by 25 Å, with a dipole correction. Its k-mesh is 2×2 shifted for structures and 3×3 for energies, which are extrapolated from a Gaussian smearing of 0.2 eV. Each energy had a search for lower electronic states. rev-vdW-DF2's also tested for a magnet, and the other methods have spin only where it found one. Each layer is the lowest that was found with every copy whole and touching the slab, and with no atom of the slab over about 1.8 Å from its site. It has to repeat with the cell, so an order that doesn't fit is missed. Copies may not come within bonding distance, of about 1.25 single bonds, except by metal, Si or B atoms, or as bare P. Nothing here tests a layer against breaking up, or against a compound of the film.", "known_errors": ["Against 9 binding energies of H, O and small molecules on Ru, Rh and Ir, derived from measurements, the mean absolute error was 0.33 eV (29% of the mean size) in rev-vdW-DF2, 0.49 (43%) in r²SCAN+rVV10, 0.33 (29%) in optB88-vdW and 0.29 (25%) in RPBE. In rev-vdW-DF2, all of them were too strong. RPBE's error is mostly that of NH₃ and two alkanes, which it binds too weakly or not at all. In rev-vdW-DF2, 7 differences between them of over 0.2 eV (0.61 on average) were 25% off, and 100% had the right sign. So rev-vdW-DF2 missed our pass mark (0.2 eV and 25%, with differences under 50% off and 85% right in sign). Trends between faces are barely tested. No measured case had a halogen, a precursor or a large ligand, or was on Mo or a compound.", "Against the 7 densest layers seen in vacuum on Ru and Rh, the mean absolute error was 0.10 of a layer (17% of the mean size) in rev-vdW-DF2, 0.14 (23%) in r²SCAN+rVV10, 0.10 (17%) in optB88-vdW and 0.08 (14%) in RPBE. Ours end where one more molecule binds by under 30 kT, partly at assumed temperatures, and Cl's and Br's were 56% and 31% too dense in rev-vdW-DF2, though slow sticking may limit the measured ones. Against 2 measured falls of binding with coverage on Ru, the mean absolute error was 0.18 eV (41% of the mean size) in rev-vdW-DF2, 0.15 (34%) in r²SCAN+rVV10, 0.18 (40%) in optB88-vdW and 0.07 (16%) in RPBE. So rev-vdW-DF2 met our pass mark (20% in the layers, and 0.2 eV and 50% in the falls). No measured case was of a large ligand, or on Mo or a compound.", "For 42 random fragments and faces, a search twice as long from another seed differed by 0.010 eV a copy on average over 216 counts (4% of their mean change with coverage), and 0.24 at worst, where no atom of the slab had moved by over 0.8 Å. Where one had, it was 0.037 eV a copy on average over 69 counts (11% of their mean change with coverage), and 0.23 at worst.", "In 54 random cases with no spin in the narrower cells, VASP's r²SCAN+rVV10 gave the changes in a copy's mean energy with coverage within 0.011 eV of this program's on average (2.4% of their mean size), and 0.05 eV at worst."], "search": "At each count the learned potential PET-MAD began 80 to 128 relaxations, of ordered and random arrangements and of changes to the lowest. Another learned potential also ranked the lowest, with short anneals. DFT relaxed up to 4 of each count, and a lower one may exist.", "reaction": "2 H2O(g) + CH4(g) → HCOO* + 3.5 H2(g)", "how_to_read": "A further copy's energy is the mean for those added since the row before. Structures have z from the clean slab's highest atom, and leave out H. Distances between copies leave out H. Only the last listed copy vibrates, with everything else still, and it needn't be a typical one.", "clean_face_in_rev-vdW-DF2": {"sides_Å": [[12.57, 0.0], [-1.17, 10.78]], "repeats_of_its_smallest_cell": 4, "work_function_eV": 4.87, "highest_atoms_Å": "Ru 11.09 9.38 -2.29; Ru 11.38 6.69 -2.30; Ru 11.67 3.99 -2.30; Ru 11.97 1.30 -2.30; Ru 3.05 8.51 -1.58; Ru 3.34 5.82 -1.58; Ru 3.63 3.12 -1.58; Ru 3.93 0.43 -1.58; Ru 9.04 7.80 -1.49; Ru 9.34 5.10 -1.49; Ru 9.63 2.41 -1.49; Ru 8.75 10.49 -1.49; Ru 0.99 6.92 -0.91; Ru 1.29 4.23 -0.91; Ru 1.58 1.53 -0.91; Ru 0.70 9.62 -0.91; Ru 6.67 8.90 -0.76; Ru 6.97 6.21 -0.76; Ru 7.26 3.52 -0.76; Ru 7.55 0.82 -0.76; Ru 11.30 8.04 -0.15; Ru 11.60 5.35 -0.15; Ru 11.89 2.65 -0.15; Ru 11.01 10.74 -0.15; Ru 4.74 7.33 0.00; Ru 5.03 4.64 0.00; Ru 5.32 1.94 0.00; Ru 4.44 10.03 0.00"}, "layers": [{"copies": 1, "per_nm²": 0.7, "each_further_copy_eV": {"rev-vdW-DF2": 0.05, "r²SCAN+rVV10": 0.09, "optB88-vdW": -0.08, "RPBE": 0.8, "range": "0.88 eV, 345% of their mean size (0.17 eV without RPBE)", "signs": "differ"}, "in_rev-vdW-DF2": {"copies_by_their_bonds": {"O to 1 Ru (×2)": 1}, "bonds_to_the_slab_Å": {"O–Ru": "2.06"}, "mean_bader_charge_e": -0.59, "work_function_eV": 4.72, "largest_move_of_a_slab_atom_Å": 0.04, "the_last_copy's_wavenumbers_cm-1": "52 123 127 298 340 356 730 955 1294 1323 1469 2972", "structure_Å": "O 11.43 2.83 1.89; C 11.17 3.94 2.44; O 11.19 5.08 1.89"}}, {"copies": 4, "per_nm²": 3.0, "each_further_copy_eV": {"rev-vdW-DF2": 0.21, "r²SCAN+rVV10": 0.28, "optB88-vdW": 0.06, "RPBE": 0.98, "range": "0.92 eV, 241% of their mean size (0.22 eV without RPBE)", "signs": "agree"}, "mean_of_all_copies_eV": {"rev-vdW-DF2": 0.17, "r²SCAN+rVV10": 0.24, "optB88-vdW": 0.03, "RPBE": 0.94}, "in_rev-vdW-DF2": {"copies_by_their_bonds": {"O to 1 Ru (×2)": 4}, "bonds_to_the_slab_Å": {"O–Ru": "2.06 to 2.07"}, "to_the_nearest_other_copy_Å": "3.15 to 3.16", "mean_bader_charge_e": -0.57, "work_function_eV": 4.33, "largest_move_of_a_slab_atom_Å": 0.05, "the_last_copy's_wavenumbers_cm-1": "49 110 145 302 337 356 733 962 1300 1323 1474 2960", "structure_Å": "O 11.18 5.08 1.89; C 11.17 3.94 2.44; O 11.43 2.83 1.89; O 10.84 8.21 1.89; C 10.59 9.33 2.44; O 10.60 10.47 1.89; O 5.04 4.86 2.09; C 4.95 5.99 2.66; O 4.80 7.11 2.09; O 5.37 1.72 2.09; C 5.52 0.60 2.66; O 5.62 -0.53 2.09"}}, {"copies": 6, "per_nm²": 4.4, "each_further_copy_eV": {"rev-vdW-DF2": 0.5, "r²SCAN+rVV10": 0.51, "optB88-vdW": 0.32, "RPBE": 1.67, "range": "1.35 eV, 180% of their mean size (0.19 eV without RPBE)", "signs": "agree"}, "mean_of_all_copies_eV": {"rev-vdW-DF2": 0.28, "r²SCAN+rVV10": 0.33, "optB88-vdW": 0.12, "RPBE": 1.18}, "in_rev-vdW-DF2": {"copies_by_their_bonds": {"O to 1 Ru (×2)": 6}, "bonds_to_the_slab_Å": {"O–Ru": "2.06 to 2.12"}, "to_the_nearest_other_copy_Å": "2.97 to 3.16", "mean_bader_charge_e": -0.57, "work_function_eV": 4.17, "largest_move_of_a_slab_atom_Å": 0.13, "the_last_copy's_wavenumbers_cm-1": "60 124 141 301 339 358 732 951 1293 1324 1478 2956", "structure_Å": "O 5.09 4.44 2.06; C 5.25 3.32 2.63; O 5.30 2.18 2.07; O 4.51 9.83 2.06; C 4.67 8.71 2.63; O 4.71 7.57 2.07; O 7.59 6.45 1.24; C 7.67 7.59 1.78; O 7.40 8.71 1.25; O 8.17 1.06 1.24; C 8.26 2.20 1.78; O 7.99 3.32 1.25; O 11.35 2.84 1.87; C 11.12 3.96 2.43; O 11.16 5.10 1.88; O 10.77 8.23 1.87; C 10.53 9.35 2.43; O 10.58 10.49 1.88"}}, {"copies": 8, "per_nm²": 5.9, "each_further_copy_eV": {"rev-vdW-DF2": 0.69, "r²SCAN+rVV10": 0.74, "optB88-vdW": 0.48, "RPBE": 1.83, "range": "1.35 eV, 144% of their mean size (0.26 eV without RPBE)", "signs": "agree"}, "mean_of_all_copies_eV": {"rev-vdW-DF2": 0.38, "r²SCAN+rVV10": 0.43, "optB88-vdW": 0.21, "RPBE": 1.35}, "in_rev-vdW-DF2": {"copies_by_their_bonds": {"O to 1 Ru (×2)": 8}, "bonds_to_the_slab_Å": {"O–Ru": "2.06 to 2.12"}, "to_the_nearest_other_copy_Å": "3.00 to 3.08", "mean_bader_charge_e": -0.57, "work_function_eV": 4.01, "largest_move_of_a_slab_atom_Å": 0.19, "the_last_copy's_wavenumbers_cm-1": "118 144 157 310 316 342 737 948 1298 1326 1489 2941", "structure_Å": "O 5.05 4.43 2.07; C 5.19 3.31 2.63; O 5.26 2.17 2.07; O 4.46 9.82 2.07; C 4.61 8.70 2.63; O 4.68 7.56 2.07; O 7.57 6.46 1.25; C 7.66 7.60 1.78; O 7.38 8.72 1.26; O 8.16 1.07 1.25; C 8.25 2.21 1.78; O 7.97 3.33 1.26; O 11.59 2.85 1.92; C 11.47 3.98 2.48; O 11.39 5.11 1.91; O 11.00 8.24 1.92; C 10.88 9.36 2.48; O 10.80 10.50 1.91; O 1.23 9.91 1.16; C 1.26 11.06 1.69; O 0.97 12.17 1.15; O 1.55 6.78 1.15; C 1.84 5.67 1.69; O 1.81 4.52 1.16"}}, {"copies": 9, "per_nm²": 6.6, "each_further_copy_eV": {"rev-vdW-DF2": 1.68, "r²SCAN+rVV10": 1.5, "optB88-vdW": 1.57, "RPBE": 3.54, "range": "2.04 eV, 98% of their mean size (0.18 eV without RPBE)", "signs": "agree"}, "mean_of_all_copies_eV": {"rev-vdW-DF2": 0.52, "r²SCAN+rVV10": 0.55, "optB88-vdW": 0.36, "RPBE": 1.59}, "in_rev-vdW-DF2": {"copies_by_their_bonds": {"O to 1 Ru (×2)": 7, "O to 1 Ru; O to 2 Ru": 2}, "bonds_to_the_slab_Å": {"O–Ru": "2.07 to 2.16"}, "to_the_nearest_other_copy_Å": "2.60 to 2.90", "mean_bader_charge_e": -0.57, "work_function_eV": 3.82, "largest_move_of_a_slab_atom_Å": 0.16, "the_last_copy_is_bonded": "O to 1 Ru; O to 2 Ru", "the_last_copy's_wavenumbers_cm-1": "153 178 264 296 319 347 758 933 1273 1318 1513 2970", "structure_Å": "O 7.71 3.78 1.30; C 7.82 4.92 1.83; O 7.55 6.03 1.30; O 9.25 7.99 0.65; C 8.49 8.55 1.51; O 7.33 8.96 1.27; O 4.81 7.15 2.06; C 4.96 6.03 2.63; O 4.96 4.88 2.08; O -0.45 0.21 1.94; C -0.26 1.34 2.50; O -0.23 2.47 1.95; O 11.45 5.59 1.93; C 11.60 6.71 2.50; O 11.68 7.85 1.96; O 5.51 1.74 2.05; C 5.77 0.62 2.59; O 5.74 -0.52 2.05; O 1.84 4.46 1.14; C 1.88 5.60 1.68; O 1.66 6.72 1.14; O 2.31 1.33 1.13; C 2.54 0.21 1.66; O 2.47 -0.93 1.13; O 9.86 2.36 0.66; C 9.21 1.67 1.52; O 8.23 0.94 1.25"}}, {"copies": 10, "per_nm²": 7.4, "each_further_copy_eV": {"rev-vdW-DF2": 1.63, "r²SCAN+rVV10": 1.45, "optB88-vdW": 1.58, "RPBE": 3.54, "range": "2.09 eV, 102% of their mean size (0.18 eV without RPBE)", "signs": "agree"}, "mean_of_all_copies_eV": {"rev-vdW-DF2": 0.64, "r²SCAN+rVV10": 0.64, "optB88-vdW": 0.49, "RPBE": 1.78}, "in_rev-vdW-DF2": {"copies_by_their_bonds": {"O to 1 Ru (×2)": 7, "O to 1 Ru; O to 2 Ru": 2, "C to 2 Ru; O to 2 Ru (×2)": 1}, "bonds_to_the_slab_Å": {"C–Ru": "2.37 to 2.38", "O–Ru": "2.07 to 2.19"}, "to_the_nearest_other_copy_Å": "2.47 to 2.91", "mean_bader_charge_e": -0.59, "work_function_eV": 3.73, "largest_move_of_a_slab_atom_Å": 0.2, "the_last_copy_is_bonded": "O to 1 Ru (×2)", "the_last_copy's_wavenumbers_cm-1": "148 168 193 304 335 347 735 945 1289 1329 1473 2958", "structure_Å": "O -0.15 2.78 1.92; C -0.20 3.90 2.51; O -0.47 5.03 2.01; O 4.32 9.81 2.08; C 4.36 8.68 2.64; O 4.44 7.54 2.09; O 5.07 4.41 2.07; C 5.28 3.29 2.62; O 5.33 2.15 2.07; O -0.69 8.37 1.96; C -0.84 9.50 2.52; O -1.16 10.59 1.97; O 9.43 7.69 0.62; C 9.98 6.57 1.08; O 9.63 5.38 0.61; O 2.70 -0.79 1.07; C 2.74 0.36 1.59; O 2.36 1.46 1.07; O 7.18 6.38 1.35; C 7.21 7.52 1.89; O 7.00 8.64 1.35; O 7.85 3.48 1.27; C 9.03 3.16 1.51; O 9.84 2.64 0.66; O 8.13 0.62 1.30; C 9.27 0.18 1.53; O 10.09 -0.25 0.65; O 2.14 4.54 1.06; C 2.15 5.69 1.60; O 1.76 6.79 1.10"}}, {"copies": 11, "per_nm²": 8.1, "each_further_copy_eV": {"rev-vdW-DF2": 2.87, "r²SCAN+rVV10": 3.05, "optB88-vdW": 2.67, "RPBE": 4.0, "range": "1.33 eV, 42% of their mean size (0.38 eV without RPBE)", "signs": "agree"}, "mean_of_all_copies_eV": {"rev-vdW-DF2": 0.84, "r²SCAN+rVV10": 0.86, "optB88-vdW": 0.68, "RPBE": 1.99}, "in_rev-vdW-DF2": {"copies_by_their_bonds": {"O to 1 Ru (×2)": 7, "O to 2 Ru": 2, "C to 2 Ru; O to 2 Ru (×2)": 1, "O to 1 Ru; O to 2 Ru": 1}, "bonds_to_the_slab_Å": {"C–Ru": "2.39 to 2.43", "O–Ru": "2.04 to 2.25"}, "to_the_nearest_other_copy_Å": "2.53 to 2.68", "mean_bader_charge_e": -0.57, "work_function_eV": 4.4, "largest_move_of_a_slab_atom_Å": 0.18, "the_last_copy_is_bonded": "O to 1 Ru; O to 2 Ru", "the_last_copy's_wavenumbers_cm-1": "175 214 223 317 346 382 750 932 1246 1319 1485 3021", "structure_Å": "O 9.43 7.65 0.60; C 9.93 6.53 1.09; O 9.61 5.35 0.62; O -0.20 2.78 1.91; C -0.25 3.88 2.51; O -0.50 5.02 2.01; O 5.04 4.53 2.05; C 5.06 3.41 2.63; O 4.98 2.28 2.08; O 6.93 8.66 1.32; C 7.18 7.55 1.88; O 7.18 6.41 1.34; O -0.70 8.38 1.93; C -0.80 9.52 2.47; O -0.99 10.63 1.89; O 2.10 4.53 1.06; C 2.07 5.67 1.62; O 1.71 6.77 1.12; O 2.34 1.50 1.04; C 2.66 0.39 1.57; O 2.63 -0.75 1.03; O 3.76 9.48 2.08; C 3.96 8.37 2.62; O 4.41 7.32 2.06; O 10.37 -1.04 2.84; C 9.89 -0.36 1.97; O 10.30 -0.38 0.68; O 7.73 1.37 3.26; C 6.91 0.69 2.65; O 6.95 0.44 1.35; O 9.78 2.51 0.68; C 8.98 3.07 1.52; O 7.82 3.46 1.25"}}, {"copies": 12, "per_nm²": 8.9, "each_further_copy_eV": {"rev-vdW-DF2": 2.16, "r²SCAN+rVV10": 2.4, "optB88-vdW": 1.91, "RPBE": 3.2, "range": "1.29 eV, 53% of their mean size (0.49 eV without RPBE)", "signs": "agree"}, "mean_of_all_copies_eV": {"rev-vdW-DF2": 0.95, "r²SCAN+rVV10": 0.99, "optB88-vdW": 0.79, "RPBE": 2.09}, "in_rev-vdW-DF2": {"copies_by_their_bonds": {"O to 1 Ru (×2)": 6, "O to 1 Ru; O to 2 Ru": 3, "O to 1 Ru": 3}, "bonds_to_the_slab_Å": {"O–Ru": "1.98 to 2.16"}, "to_the_nearest_other_copy_Å": "2.42 to 2.65", "mean_bader_charge_e": -0.54, "work_function_eV": 5.15, "largest_move_of_a_slab_atom_Å": 0.18, "the_last_copy_is_bonded": "O to 1 Ru; O to 2 Ru", "the_last_copy's_wavenumbers_cm-1": "205 231 292 331 364 398 765 950 1215 1304 1517 3063", "structure_Å": "O 9.59 5.06 0.59; C 9.01 4.29 1.46; O 8.07 3.53 1.16; O 10.04 10.07 3.37; C 11.14 10.53 3.07; O 11.57 10.90 1.90; O 10.79 3.02 3.88; C 11.51 2.86 2.91; O 11.03 2.66 1.69; O 9.29 7.91 0.58; C 8.54 8.43 1.49; O 7.39 8.86 1.24; O 5.47 2.00 2.02; C 5.76 3.10 2.59; O 5.73 4.23 2.05; O 5.05 10.15 1.94; C 4.60 10.05 3.17; O 3.44 10.06 3.56; O 2.52 -0.81 1.05; C 2.62 0.33 1.60; O 2.44 1.45 1.02; O -0.74 5.63 1.97; C -0.78 6.77 2.52; O -0.89 7.89 1.95; O 5.39 7.03 2.00; C 6.53 6.54 2.22; O 7.36 6.19 1.33; O 1.36 3.98 1.14; C 2.27 4.36 1.93; O 3.41 4.79 1.63; O 1.47 6.98 1.17; C 2.25 7.73 1.81; O 3.34 8.20 1.38; O 10.15 0.05 0.61; C 9.35 0.58 1.49; O 8.21 0.97 1.19"}}, {"copies": 16, "per_nm²": 11.8, "each_further_copy_eV": {"rev-vdW-DF2": 3.66, "r²SCAN+rVV10": 3.81, "optB88-vdW": 3.49, "RPBE": 5.09, "range": "1.60 eV, 40% of their mean size (0.32 eV without RPBE)", "signs": "agree"}, "mean_of_all_copies_eV": {"rev-vdW-DF2": 1.63, "r²SCAN+rVV10": 1.69, "optB88-vdW": 1.46, "RPBE": 2.84}, "in_rev-vdW-DF2": {"copies_by_their_bonds": {"O to 1 Ru": 6, "O to 2 Ru": 4, "O to 1 Ru; O to 2 Ru": 3, "O to 1 Ru (×2)": 3}, "bonds_to_the_slab_Å": {"O–Ru": "1.98 to 2.24"}, "to_the_nearest_other_copy_Å": "2.24 to 2.52", "mean_bader_charge_e": -0.49, "work_function_eV": 7.06, "largest_move_of_a_slab_atom_Å": 0.24, "the_last_copy_is_bonded": "O to 1 Ru (×2)", "the_last_copy's_wavenumbers_cm-1": "232 241 289 352 389 456 769 977 1316 1350 1531 3039", "structure_Å": "O 7.33 8.89 1.13; C 8.47 8.44 1.42; O 9.24 7.90 0.54; O 9.43 4.91 2.98; C 9.78 5.63 2.08; O 9.83 5.20 0.75; O 3.43 5.26 3.37; C 3.56 6.18 2.61; O 3.88 6.05 1.29; O 4.78 2.75 3.91; C 5.83 2.63 3.32; O 6.06 2.18 2.09; O 8.00 3.42 1.13; C 9.05 2.82 1.43; O 9.91 2.44 0.54; O 5.78 7.41 3.37; C 5.41 8.47 2.93; O 4.82 8.60 1.71; O 8.16 0.73 3.37; C 7.62 0.47 2.31; O 8.15 0.79 1.14; O 3.86 3.29 1.33; C 2.67 3.54 1.75; O 1.83 4.19 1.10; O 12.41 9.11 3.79; C 11.57 8.49 3.17; O 11.69 8.19 1.86; O 10.58 -0.65 3.46; C 10.69 0.10 2.52; O 10.64 -0.31 1.23; O -0.47 5.46 1.82; C 0.20 5.66 2.96; O -0.34 6.12 3.95; O 4.29 -0.73 3.30; C 4.23 0.27 2.64; O 4.55 0.32 1.30; O 1.55 7.20 1.06; C 1.51 8.34 1.61; O 1.41 9.44 0.99; O 0.42 2.72 3.94; C -0.41 2.95 3.08; O -0.17 2.68 1.81; O 0.42 0.08 1.73; C 1.44 0.78 1.96; O 2.11 1.40 1.08; O 7.40 6.21 1.25; C 6.83 5.52 2.16; O 5.87 4.74 1.96"}}], "denser_layers": "With 17 copies PET-MAD's relaxations left no such layer: two copies came within bonding distance (32 starts). DFT didn't try that count. Beyond 12 in the cell further copies bind over 3.5 eV more weakly than a lone one in rev-vdW-DF2, so those rows are forced packings. A real layer may saturate well before that.", "unevenness": "In rev-vdW-DF2 these counts lie above patches of a thinner and a denser layer: 11 (0.36 eV a cell). Either the copies gather into islands, or the cell or the search missed a lower arrangement.", "whether_the_methods_agree_on_further_copies": {"margin_eV": 0.05, "on_each_member's_sign": {"agree": 8, "disagree": 1}, "on_each_pair's_order": {"agree": 33, "disagree": 2, "too_close_to_tell": 1}}, "run_times": ["a search for a fragment's layers with the learned potential PET-MAD (160 atoms): 7,278 s on 16 vCPUs (AMD EPYC).", "anneals by molecular dynamics, and relaxations with a learned potential, and not DFT, 9 runs (84 to 144 atoms): 117 to 152 s each on one shared H100.", "relaxations with a learned potential, and not DFT, 9 runs (84 to 144 atoms): 2 to 3 s each on one shared H100.", "rev-vdW-DF2 relaxation of a slab in our DFT code, 36 runs (80 to 144 atoms): 45 to 390 s each on 16 vCPUs (AMD EPYC, Intel Xeon).", "rev-vdW-DF2 single point on a slab in our DFT code, with a search for lower electronic states, 11 runs (80 to 144 atoms): 31 to 792 s each on 16 vCPUs (AMD EPYC).", "r²SCAN+rVV10 single point on a slab in our DFT code, with a search for lower electronic states, 10 runs (80 to 144 atoms): 170 to 387 s each on 16 vCPUs (AMD EPYC).", "optB88-vdW single point on a slab in our DFT code, with a search for lower electronic states, 10 runs (80 to 144 atoms): 45 to 138 s each on 16 vCPUs (AMD EPYC).", "RPBE single point on a slab in our DFT code, with a search for lower electronic states, 10 runs (80 to 144 atoms): 39 to 99 s each on 16 vCPUs (AMD EPYC).", "rev-vdW-DF2 force constants of an adsorbate by finite differences in our DFT code, 9 runs (84 to 144 atoms): 513 to 957 s each on 16 vCPUs (AMD EPYC, Intel Xeon)."]}